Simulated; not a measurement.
{"formula": "LiCl", "space_group": "Fm-3m", "property": "the electronic and static permittivities, Born charges and optical vibrations at Γ", "method": {"name": "the dielectric response, starting from the crystal as relaxed in r²SCAN+D4", "program": "our DFT code", "run_in": "r²SCAN+D4", "as_run": ["Our DFT code calculated the response to a field by perturbation theory in r²SCAN, and the vibrations at Γ from displacements in r²SCAN+D4, for the relaxed crystal."], "by_quantity": ["birefringence: r²SCAN, of the electrons alone, at long wavelengths; in size", "electronic permittivity: r²SCAN", "refractive index: r²SCAN, of the electrons alone, at long wavelengths"], "in_general": "Perturbation theory gives the electronic permittivity and, except in most magnets, the Born charges. Where it can't take the ground state's functional, another stands in. Harmonic vibrations give the ions' part. Against measurements, r²SCAN's electronic permittivity was typically 5% off (HSE06's 2%), at worst 31% high or 66% low, and the top frequency 3%. Across 120 crystals, r²SCAN's static permittivity was typically 4% off below 20, and 21% above. Our DFT code gives the electrons' response and force constants. A repeat uses VASP. Our own scripts take slopes where runs give only forces or Berry phases, impose symmetry and sum rules, find the modes, and apply Gonze and Lee's formulas."}, "notes": ["Our DFT code calculated the response to a field by perturbation theory in r²SCAN, and the vibrations at Γ from displacements in r²SCAN+D4, for the relaxed crystal."], "values": {"electronic_permittivity": "2.84 (in r²SCAN)", "static_permittivity": 11.6, "refractive_index": "1.686 (in r²SCAN)", "birefringence": "0 (in r²SCAN)", "lowest_optical_vibration_at_Γ_in_cm⁻¹": 200, "highest_vibration_at_Γ_without_the_longitudinal_shift_in_cm⁻¹": 200, "highest_vibration_at_Γ_with_the_longitudinal_shift_in_cm⁻¹": 405}, "structure": {"cell": {"a": 5.092}, "sites": [["Li", "4a", 0, 0, 0], ["Cl", "4b", 0.5, 0.5, 0.5]], "relaxed_in": "r²SCAN+D4", "starting_structure": "a measured one from the Crystallography Open Database"}, "notes_on_the_results": {"notes": ["Electronic permittivity ε∞, with the ions held: 2.84. Well below the gap and above the vibrations, the mean gives a refractive index of 1.686.", "Born charges in e, as means over directions: Li +1.17, Cl −1.17.", "Static permittivity, with the ions free and the cell held: 11.6. The ions' part comes from the vibration at 200 cm⁻¹, whose kinetic energy is 84% Li and 16% Cl.", "Optical vibrations at Γ, without the longitudinal shift, in cm⁻¹: 200* (×3). Those marked * are infrared-active. With the field that a long polar wave brings, the highest frequency in any direction is 405 cm⁻¹."]}, "run_times": {"this_calculation": ["Our DFT code, r²SCAN+D4 finite-difference Γ-point phonons with their ground state (2 atoms, 7×7×7 k-mesh): 17 s on 4 vCPUs (Intel Xeon).", "Our DFT code, r²SCAN DFPT permittivity and Born charges with their ground state (2 atoms, 7×7×7 k-mesh): 5 s on 4 vCPUs (Intel Xeon).", "Together these used 88 vCPU-seconds."]}}